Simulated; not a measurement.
{"formula": "Rb3Ac2BiS6", "space_group": "C2/m", "property": "point defect", "of": {"defect": "Bi on Ac's site"}, "method": {"name": "r²SCAN+rVV10 supercell at one k-point, searched from several starting structures in PBEsol, corrected for its size, and set against HSE06's band edges", "program": "VASP 6.6.1, with our DFT code for the band edges and the permittivity, and pydefect 0.10.1 for the correction", "known_error": "This sort of defect wasn't checked systematically, but donors' levels deeper than 0.1 eV were 0.4 eV from measured ones on average, and anion vacancies' 0.6 eV; formation energies were 0.5 eV off for Schottky and Frenkel pairs, nearly all in halides, and a like calculation of neutral oxygen vacancies was 0.8 eV off."}, "notes": ["Charges from +2 to −4 were calculated, in a supercell of 48 atoms whose images lie 11.8 Å apart. There, at one mean-value k-point, away from Γ, VASP relaxed 27 defect structures with PBEsol, and then, with r²SCAN+rVV10, the best at each charge that the defect held. A relaxation stops, often at its first step in the second functional, once it is predicted to gain under 4 meV more in the first or 8 meV in the second, and that gain is counted. One that runs out of steps may have up to 50 meV left. The size correction (after Kumagai and Oba) uses a static permittivity of 9 to 22 by axis.", "The remaining notes are on the crystal's structure and ground state.", "Without spin–orbit coupling, the gap in r²SCAN+rVV10 of a compound of Pb, Bi or Po can be far wider than the real one, as it is in PbTe and Bi₂Te₃.", "With spin–orbit coupling a gap in r²SCAN+rVV10 is usually too narrow, so it needn't be nearer the real one than the gap without."], "caution": "Some of these results are doubtful; see the notes after them.", "values": {"host_band_gap_eV": 3.76, "stable_charges": [0, -4], "further_charges_may_be_stable": true, "transition_levels": [{"charges": "0/-4", "above_valence_band_eV": 2.98, "below_conduction_band_eV": 0.78}], "formation_energy_with_fermi_level_at_valence_band_top_eV": {"0": -0.01, "-1": 3.19, "-2": 6.21, "-3": 9.18, "-4": 11.9}, "formation_energy_with_fermi_level_in_mid_gap_eV": -0.01, "growth_for_these_energies": {"favours_the_defect": "most", "chemical_potentials_from_elements_at_0_K_eV": {"Bi": 0.0, "Ac": -5.0}, "in_equilibrium_with": ["solid RbAcS₂ (structure by analogy)", "solid RbBiS₂ from the Materials Project"]}, "capture_of_a_carrier": {"charge_before": -4, "captures": "hole", "zero_phonon_line_eV": 2.72, "relaxation_energy_eV": 0.61, "mean_phonon_energy_meV": 20, "huang_rhys_factor": 30.1, "classical_barrier_to_nonradiative_capture_eV": 1.85, "emission_peak_if_radiative_eV": 2.12, "emission_width_at_300_K_eV": 0.43}}, "structure": {"cell": {"a": 7.508, "b": 13.004, "c": 8.04, "beta": 108.14}, "sites": [["Rb", "2a", 0, 0, 0], ["Rb", "4g", 0, 0.3337, 0], ["Bi", "2d", 0, 0.5, 0.5], ["Ac", "4h", 0, 0.1667, 0.5], ["S", "4i", 0.2467, 0, 0.7055], ["S", "8j", 0.2295, 0.3391, 0.7059]], "relaxed_in": "r²SCAN+rVV10", "starting_structure": "a calculated one from the Alexandria database"}, "ground_state": {"method": "r²SCAN+rVV10", "program": "our DFT code", "energy_above_hull_meV_per_atom": 3, "magnetic_order": "none"}, "notes_on_the_results": {"notes": ["Aligned by the mean electrostatic potential, HSE06's valence-band top lies 0.28 eV below r²SCAN+rVV10's, and its conduction-band bottom 0.22 eV above r²SCAN+rVV10's, whose gap is 3.26 eV with the supercell's settings. These values leave out spin–orbit coupling, which narrows the ground state's gap by 0.53 eV. Unless it is said below, a deep level stays put while those edges move, so its depth changes by that edge's shift.", "The level (0/−4) takes more than one electron at once (negative U), and there the charge −1 lies 0.22 eV higher, −2 lies 0.26 eV higher and −3 lies 0.25 eV higher.", "At a charge of +2, it has 6 S at 2.76 to 2.83 Å, where Ac had 6 S at 2.99 Å. At a charge of +1, with one unpaired electron and 70% of the atoms' spin on six S, it has 6 S at 2.80 to 2.85 Å, where Ac had 6 S at 2.99 Å. At a charge of 0, it has 6 S at 2.88 to 2.90 Å, where Ac had 6 S at 2.99 Å. At a charge of −4, it has 2 S at 2.68 to 3.01 Å and 1 Bi at 2.94 Å, where Ac had 6 S at 2.99 Å (of which 4 S are now 3.75 to 4.29 Å away), and lies 1.4 Å off the site, and one S atom has moved 1.0 Å away from the defect's site.", "At a charge of −2 it or the atoms near it can rearrange, but the best such structure that was found misses being stable by 0.26 eV where it comes nearest: it has 3 S at 2.78 Å, where Ac had 6 S at 2.99 Å (of which 3 S are now 3.91 to 3.93 Å away), and lies 1.1 Å off the site.", "These energies put the crystal 3 meV per atom above its competing phases of other formulas, which is within the functional's error, so it is taken as level with them, which narrows the chemical potentials' range or fixes them.", "At a charge of −4 the defect can capture a hole from the valence-band top, which frees 2.72 eV. The atoms then move, by 5.2 amu^½ Å in mass-weighted distance, and give 0.61 eV to phonons, so the emission peaks at 2.12 eV. Of that relaxation, 0.23 eV is the correction for the cell's size, mostly for the ions' polarisation beyond it. The motion and its forces are only those within the cell. By the forces that set off that motion, the phonons' mean energy is 20 meV, and so the Huang–Rhys factor is 30. That makes the band 0.26 eV wide at half its height in the cold, and 0.43 eV at 300 K. The two states' parabolas cross 1.8 eV up, which is the classical barrier to capture without light. Any error in HSE06's gap passes into these energies. This capture is at the level (−3/−4), 2.72 eV above the valence-band top and 1.04 eV below the conduction-band bottom. That isn't among the levels above, since the state at a charge of −3 misses being stable by 0.25 eV where it comes nearest. In that state, with one unpaired electron and 61% of the atoms' spin on one Bi, it has 2 S at 2.66 to 2.99 Å and 1 Bi at 3.04 Å, where Ac had 6 S at 2.99 Å (of which 4 S are now 3.43 to 4.15 Å away), and lies 1.2 Å off the site, and one S atom has moved 0.9 Å off its site. Stiff modes rule the phonons' mean energy, so the Huang–Rhys factor is a lower bound. The hole is taken from its band's edge, though by this method it first traps itself in this crystal, by 0.32 eV, which would lower the zero-phonon line by as much. In our tests in GaN, this method's emission peaks were 0.15 to 0.9 eV too low.", "At a charge of −4 at least one starting structure didn't settle, or rearranged the whole cell, and is left out.", "At a charge of +1, but for the move of the valence-band top to HSE06's, holes are bound hardly more deeply than in the perfect crystal, if at all, and may lie on the host. So that charge isn't counted. Whether a charge more positive than 0 is stable isn't known, since that turns on an energy that this method can't give.", "These numbers aren't settled, and are only for information. With the Fermi level at the valence-band top, the formation energy came out at −0.50 eV at a charge of +2 and −0.37 eV at +1. Counted from the valence-band top, the runs put the level (+2/+1) at 0.13 eV and the level (+1/0) at 0.36 eV.", "With the Fermi level less than 0.78 eV below the conduction-band bottom its energy is below zero, so it would form until it had pushed the Fermi level back. When neutral it costs about nothing, so it mixes freely with the host.", "The size correction reaches 1.6 eV, so the energy at a charge of −4 is less sure. Only the nearest neighbours are listed, so longer bonds may be left out. In such a compound of Bi, HSE06's gap may be too wide as well as too narrow, and the levels' depths err with it. The edges' error also passes into the formation energies of charged states, and of those with a shallow or localised carrier."]}, "run_times": {"this_property": ["Our DFT code, r²SCAN single point, 2 runs (12 atoms): 9 s (3×3×3 k-mesh) and 23 s (5×5×5 k-mesh) on 4 vCPUs (AMD EPYC).", "Our DFT code, r²SCAN single point with band energies, 3 runs (12 atoms, 3×3×3 k-mesh): from 13 s (bands at 75 k-points) to 14 s (bands at 78 k-points) on 16 vCPUs (AMD EPYC), summing to 40 s.", "Our DFT code, r²SCAN single point with band energies (12 atoms, 63 k-points, bands at 4 k-points): 28 s on 4 vCPUs (AMD EPYC).", "Our DFT code, HSE06 single point with band energies (12 atoms, 18 k-points, bands at 6 k-points): 3.9 min on 16 vCPUs (AMD EPYC).", "Our DFT code, r²SCAN DFPT Γ-point phonons, permittivity and Born charges with their ground state (12 atoms, 3×3×3 k-mesh, 4×4×4 k-mesh for the field's response in a reduced basis, 384-point k-mesh for the sum of the electric susceptibility): 3.8 min on 16 vCPUs (AMD EPYC).", "pydefect, finite-size charge corrections, 29 runs: 2 to 3 s each on 4 vCPUs (AMD EPYC), summing to 61 s.", "Its runs, timed or not, include those on the perfect crystal, and any on an element, but not those behind its hull of competing phases."]}}